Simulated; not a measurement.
{"formula": "KAgBaCl4", "space_group": "P2_1/m", "property": "orbital make-up of the electronic states", "method": {"name": "r²SCAN+rVV10, with Löwdin's projections of the states", "program": "our DFT code", "known_error": "In our tests on 61 crystals, our DFT code and VASP agreed within 0.05 eV on a centre and 1 point on a share nine times in ten, but another choice of orbitals often changes a share by 10 to 60% of itself, and typically moves a centre by 0.1 eV, or by 0.3 for an early metal's d and 0.7 for a metal's p."}, "notes": ["Our DFT code projects the states on free atoms' orbitals, made orthogonal by Löwdin's method, and our own script averages over energy, so counts and shares are approximate.", "A shell's centre is the mean energy of the middle 80% of its filled states, over all its element's atoms, and its marks are the means around their 10% and 90% points. Its count includes its share of the bonds, so a formally empty shell has one too.", "Energies are from the valence-band top, and states are counted down to −12 eV, or −17 for K 3p, Ba 5p and Cl 3p. A shell may have gaps between its marks, so its centre is a mean and needn't be a level. Weight in a distant band can pull a mark far out, and the centre too.", "The shares of the highest filled and the lowest empty state are means over any states that are degenerate with them. Those within 0.3 eV can differ, since a flatter band nearby can outweigh that state.", "The empty d shell of Ba is projected on for the shares, and not for the counts.", "The d shell of Ba is wide enough to take in part of the neighbours' states, so its weight in the filled states can be too high.", "These states are calculated without spin–orbit coupling, which would split Ba 5p.", "The remaining notes are on the crystal's structure and ground state.", "r²SCAN+rVV10 puts Cu's and Ag's filled d levels too high, so such a compound's gap is typically 1 to 2 eV too narrow, and can close."], "caution": "Some of these results are doubtful; see the notes after them.", "structure": {"cell": {"a": 7.23, "b": 6.813, "c": 8.618, "beta": 108.64}, "sites": [["K", "2e", 0.2396, 0.25, 0.0587], ["Ag", "2e", 0.7528, 0.25, 0.7054], ["Ba", "2e", 0.2385, 0.25, 0.5619], ["Cl", "2e", 0.5598, 0.25, 0.8939], ["Cl", "2e", 0.5632, 0.25, 0.3973], ["Cl", "4f", 0.0195, 0.5109, 0.7414]], "relaxed_in": "r²SCAN+rVV10", "starting_structure": "a calculated one from the Alexandria database"}, "values": {"filled_shells": {"K 3p": {"electrons_per_atom": 6.0, "centre_eV": -12.38, "lower_mark_eV": -12.4, "upper_mark_eV": -12.3}, "Ag 4d": {"electrons_per_atom": 9.9, "centre_eV": -2.0, "lower_mark_eV": -3.4, "upper_mark_eV": -0.5}, "Ba 5p": {"electrons_per_atom": 6.0, "centre_eV": -11.58, "lower_mark_eV": -12.0, "upper_mark_eV": -11.4}, "Cl 3p": {"electrons_per_atom": 5.7, "centre_eV": -2.19, "lower_mark_eV": -3.4, "upper_mark_eV": -0.7}}, "shares_within_0.3_eV_of_the_valence_band_top_percent": {"Cl 3p": 62, "Ag 4d": 37, "the rest": 1}, "shares_within_0.3_eV_of_the_conduction_band_bottom_percent": {"Cl 3p": 10, "Ba 5d": 7, "Ag 4d": 1, "the rest": 82}, "shares_of_the_highest_filled_state_percent": {"Cl 3p": 64, "Ag 4d": 35, "the rest": 1}, "shares_of_the_lowest_empty_state_percent": {"Cl 3p": 8, "Ba 5d": 5, "Ag 4d": 1, "the rest": 86}}, "ground_state": {"method": "r²SCAN+rVV10", "program": "our DFT code", "energy_above_hull_meV_per_atom": 77, "magnetic_order": "none"}, "notes_on_the_results": {"notes": ["The highest energy at which K 3p holds most of the states is −12.31 eV, and the next band begins 0.60 eV above that. The highest energy at which Ba 5p holds most of the states is −11.36 eV, and the next band begins 7.50 eV above that.", "The rest of the states lies in shells that aren't named, such as most elements' outer s, or in no orbital, as between the atoms. At the conduction-band bottom it is so large that the named shells are a poor description. Most metals' empty p shells aren't projected on, so their neighbours' counts and shares take in part of that weight."]}, "run_times": {"this_property": ["Our DFT code, r²SCAN+rVV10 single point with density of states, 2 runs (14 atoms, 48 k-points, 448-point k-mesh for the density of states): 44 to 96 s each on 16 vCPUs (Intel Xeon).", "Of these, the runs added for the analysis of the shells (methods run: r²SCAN+rVV10) used 12 vCPU-minutes.", "Of these, the runs added for the analysis of the band edges (methods run: r²SCAN+rVV10) used 26 vCPU-minutes.", "A calculation may also rest on runs that weren't added for it."]}}